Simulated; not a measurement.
{"formula": "FeSc(AsO4)2", "space_group": "I-4m2", "property": "magnetic ordering temperature, exchange couplings and magnons", "method": {"name": "r²SCAN+U (U = 2.5 eV on Fe) fit to collinear orders' energies, with a classical Monte Carlo", "program": "The DFT code and UppASD 6.0.2", "known_error": "On oxides and fluorides with a U it was mostly too low, and came within a quarter of the measured ordering temperature for 7 of 9 in our first test but only 1 of 11 in a second, where it gave 0.1 to 2 times the measured one, and it was far too high for a ferromagnetic iodide."}, "notes": ["The couplings are from the energies of collinear orders, with the relaxed crystal held. 6 runs were made, in cells of up to 24 atoms. The k-meshes have 32 to 36 points.", "They are fitted to E = −Σ J e·e over pairs of unit vectors, so a positive J favours parallel spins. There are 3 couplings, out to 6.6 Å, which take in those of longer bonds. They have as many terms as there are energies, so nothing tests the fit.", "The magnons are from linear spin-wave theory without anisotropy.", "The Curie–Weiss temperature is much rougher than an ordering temperature, and can have the wrong sign where couplings compete.", "A coupling's neighbours are the number of such pairs that an atom of its first site has, on average.", "With the same couplings, quantum spins S would have mean-field and Curie–Weiss temperatures (S + 1)/S times as large as these classical ones.", "With a U the couplings and magnons may still be too strong. Classical spins order too low, which can hide that in the temperature.", "The remaining notes are on the crystal's structure and ground state.", "In our tests on oxides, the gap in r²SCAN with a U missed measured ones by 0.5 eV on average, and was about as often too wide as too narrow.", "r²SCAN+U can choose the wrong magnetic order, or give one to a crystal that really has none."], "values": {"neel_temperature_K": 42, "mean_field_temperature_K": 77, "curie_weiss_temperature_K": -72, "model_keeps_the_order": true, "magnon_bandwidth_meV": 8.1, "fastest_magnon_speed_km_per_s": 5.5, "slowest_magnon_speed_km_per_s": 0.94, "mean_spins_with_what_they_induce_μB": {"Fe": 5.0}, "chief_couplings": [{"pair": "Fe–Fe", "distance_Å": 5.59, "neighbours": 8, "spins": "half opposed", "J_meV": 0.05}, {"pair": "Fe–Fe", "distance_Å": 6.11, "neighbours": 2, "spins": "parallel", "J_meV": 0.17}, {"pair": "Fe–Fe", "distance_Å": 6.63, "neighbours": 4, "spins": "opposed", "J_meV": -4.87}]}, "structure": {"cell": {"a": 6.626, "c": 6.107}, "sites": [["Fe", "2a", 0, 0, 0], ["Sc", "2c", 0, 0.5, 0.25], ["As", "2b", 0, 0, 0.5], ["As", "2d", 0, 0.5, 0.75], ["O", "8i", 0.1871, 0, 0.6855], ["O", "8i", 0.3095, 0, 0.0656]], "relaxed_in": "r²SCAN+U (U = 2.5 eV on Fe)", "starting_structure": "a calculated one from the Alexandria database"}, "ground_state": {"method": "r²SCAN+U", "program": "dft", "energy_above_hull_meV_per_atom": 54, "magnetic_order": "antiferromagnetic"}, "notes_on_the_results": {"notes": ["All of one atom's couplings add up to: Fe +19.8 meV. In such a sum each counts as positive where it favours this order. In the model, parallel spins lie 19 meV per spin above this order, with the structure held.", "In the model this order is stable against every small turn, so no spiral, canting or other order lies lower."]}, "run_times": {"this_property": ["r²SCAN+U single point, 6 runs (24 atoms, spin-polarised): from 26 s to 40 s (both of those: 32 k-points) on 4 vCPUs (AMD EPYC), summing to 3.4 min.", "UppASD, classical Heisenberg Monte Carlo temperature scan with the model's ground state and spin waves (2 spins and 14 couplings per cell, supercells of some thousands of spins): 20 s on 16 vCPUs (AMD EPYC).", "Together these used 19 vCPU-minutes."]}}